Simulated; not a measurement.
{"fragment": "CCCCC", "formula": "C5", "face": "Mo(321)", "about": "Part of a survey of atoms and small clusters of C, B, Si and P, some with N or O, which a precursor or co-reactant might leave in the thermal atomic layer deposition of Mo on itself. The slab was cut from the crystal at rev-vdW-DF2's lattice (a = 3.149 Å), and is 8.2 Å thick, with its lowest 45% of atoms held. It has narrow (110) terraces, between close-packed steps. In rev-vdW-DF2's tests of this slab with Cl, CO and an adatom, a finer k-mesh than the energies' moved an energy of adsorption by up to 0.02 eV (0.9%), a wider cell (where the site was the same) by 0.010 eV (0.5%), and more held layers by 0.007 eV (0.4%), where the percentages are of those energies' mean size.", "method": "Plane-wave PAW DFT. rev-vdW-DF2 made the structures and vibrations, from starts that learned potentials proposed, and r²SCAN+rVV10, optB88-vdW and RPBE are single points on those structures. optB88-vdW is close kin to rev-vdW-DF2, so their agreement shows little, and RPBE has no dispersion, so it binds large fragments too weakly. A star marks what is adsorbed. Each fragment is alone in its cell on a clean face, where a film that grows is crowded and rough. Energies are electronic, with no zero-point energy unless they say so. The slab is Mo66, with its lowest 30 atoms held, in a cell of 1.11 nm² by 22.5 Å, with a dipole correction. Its k-mesh is 2×2 shifted for structures and 3×3 for energies, which are extrapolated from a Gaussian smearing of 0.2 eV. Each energy had a search for lower electronic states. rev-vdW-DF2's also tested for a magnet, and the other methods have spin only where it found one. Free molecules and solids were relaxed in rev-vdW-DF2 too, in cells and meshes of their own, and each method has one cutoff for them and the slab. Atoms count as bonded within 1.22 times the sum of their covalent radii plus 0.1 Å, and hollows of different stacking aren't told apart. Wavenumbers are with the slab held still, so by the reduced mass the stretch of a bond to one of its atoms is too low, by up to about half where that atom is much the lighter.", "search": "The learned potential PET-MAD relaxed 112 starts, which were made by docking it at random sites. It then tried 96 changes to the lowest. Another learned potential relaxed 144 more starts. DFT relaxed 2 of the proposed structures.", "known_errors": ["Against 9 binding energies of H, O and small molecules on Ru, Rh and Ir, derived from measurements, the mean absolute error was 0.33 eV (29% of the mean size) in rev-vdW-DF2, 0.49 (43%) in r²SCAN+rVV10, 0.33 (29%) in optB88-vdW and 0.29 (25%) in RPBE. In rev-vdW-DF2, all of them were too strong. RPBE's error is mostly that of NH₃ and two alkanes, which it binds too weakly or not at all. In rev-vdW-DF2, 7 differences between them of over 0.2 eV (0.61 on average) were 25% off, and 100% had the right sign. So rev-vdW-DF2 missed our pass mark (0.2 eV and 25%, with differences under 50% off and 85% right in sign). Trends between faces are barely tested. No measured case had a halogen, a precursor or a large ligand, or was on Mo or a compound.", "No measured case had B, Si, P, a bare cluster or a C–C scission, and the error in an energy of formation grows with each atom.", "A random 75 early fragments were searched again, about three times as hard and from another seed. In rev-vdW-DF2 that found a state over 0.1 eV lower (3% of a mean formation energy) in 6 of them, by at most 0.8 eV. The larger ones among them had had about 50 to 65 starts on PET-MAD, where later ones have 112."], "first_starts_that_became_something_else_on_PET-MAD": {"[C][C]1[C]2[C][C]12*": 1}, "formation_energy_eV": {"reaction": "5 CH4(g) → CCCCC* + 10 H2(g)", "rev-vdW-DF2": 5.31, "r²SCAN+rVV10": 5.99, "optB88-vdW": 5.63, "RPBE": 7.06, "range": "1.75 eV, 29% of their mean size (0.68 eV without RPBE)", "signs": "agree"}, "formation_energy_per_atom_eV": {"rev-vdW-DF2": 1.06, "r²SCAN+rVV10": 1.2, "optB88-vdW": 1.13, "RPBE": 1.41}, "in_rev-vdW-DF2": {"bonded": "C to 4 Mo (×3); C to 3 Mo (×2)", "bonds_to_the_slab_Å": {"C1–Mo(s)": [2.17, 2.21, 2.26, 2.28], "C2–Mo(s)": [2.23, 2.25, 2.29], "C3–Mo(s)": [2.24, 2.39, 2.47, 2.61], "C4–Mo(s)": [2.23, 2.24, 2.31], "C5–Mo(s)": [2.15, 2.19, 2.22, 2.25]}, "own_bonds_Å": {"C1–C2": 1.44, "C2–C3": 1.5, "C3–C4": 1.48, "C4–C5": 1.44}, "bader_charge_e": -3.15, "bader_charges_e": {"C1": -0.84, "C2": -0.54, "C3": -0.41, "C4": -0.53, "C5": -0.84}, "work_function_eV": {"clean": 4.45, "with_it": 4.67}, "d_band_centre_of_the_bonded_atoms_when_clean_eV": -0.2, "largest_move_of_a_slab_atom_Å": 0.2, "wavenumbers_cm-1": "256 365 383 397 413 447 460 483 523 532 556 786 949 1074 1103", "poses_and_their_eV_above_it_on_the_structures_mesh": [["C to 4 Mo (×3); C to 3 Mo (×2)", 0.0], ["C to 4 Mo; C to 3 Mo (×3); C to 2 Mo", 0.4]], "structure_Å": "C1 0.00 0.00 0.20; C2 0.57 -1.27 0.58; C3 2.00 -1.67 0.45; C4 2.48 -3.06 0.64; C5 3.79 -3.45 0.17; Mo(s) -1.44 0.92 -1.29; Mo(s) 0.57 -1.02 -1.63; Mo(s) 1.41 1.48 -0.64; Mo(s) -1.60 -1.63 0.09; Mo(s) 0.37 -3.48 0.02; Mo(s) 2.58 -2.80 -1.58; Mo(s) 3.39 -0.32 -0.67; Mo(s) 2.50 -5.29 0.04; Mo(s) 4.56 -4.73 -1.44; Mo(s) 5.41 -2.28 -0.64"}, "run_times": ["a search for a fragment's poses with the learned potential PET-MAD (71 atoms): 371 s on 16 vCPUs (AMD EPYC).", "relaxations with a learned potential, and not DFT (71 atoms): 13 s on one shared H100.", "rev-vdW-DF2 relaxation of a slab, 3 runs (66 to 71 atoms): 29 to 237 s each on 16 vCPUs (AMD EPYC, Intel Xeon).", "rev-vdW-DF2 single point on a slab, with a search for lower electronic states, 3 runs (66 to 71 atoms): 15 to 577 s each on 16 vCPUs (AMD EPYC, Intel Xeon).", "r²SCAN+rVV10 single point on a slab, with a search for lower electronic states, 2 runs (66 to 71 atoms): 109 to 575 s each on 16 vCPUs (AMD EPYC, Intel Xeon).", "optB88-vdW single point on a slab, with a search for lower electronic states, 2 runs (66 to 71 atoms): 31 to 43 s each on 16 vCPUs (AMD EPYC).", "RPBE single point on a slab, with a search for lower electronic states, 2 runs (66 to 71 atoms): 29 to 34 s each on 16 vCPUs (AMD EPYC).", "rev-vdW-DF2 force constants of an adsorbate by finite differences in the DFT code (71 atoms): 1,178 s on 16 vCPUs (Intel Xeon)."]}